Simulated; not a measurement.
{"formula": "MgNbPd4", "space_group": "C2/m", "property": "electric field gradients and quadrupole couplings", "method": {"name": "r²SCAN", "program": "our DFT code", "known_error": "In our tests on 74 crystals, 83 quadrupole couplings of various elements lay typically 10% from the measured ones, and within 25% four times in five, though small ones can be far off."}, "notes": ["The gradients are for atoms at rest. Vzz is the tensor's principal value of largest size. A coupling is the size of eQVzz/h, for the isotope's tabulated quadrupole moment Q (Stone, IAEA, INDC(NDS)-0833, 2021). A site's number counts its element's sites in the structure's order."], "caution": "Some of these results are doubtful; see the notes after them.", "values": {"sites": {"Mg": {"Vzz_1e21_V_per_m2": 0.94, "asymmetry": 0.85, "isotope": "25Mg", "quadrupole_coupling_size_MHz": 4.53, "highest_NQR_line_MHz": 1.23}, "Nb": {"Vzz_1e21_V_per_m2": -1.66, "asymmetry": 0.93, "Vzz_axis": "at 37° to its shortest bond (to Pd)", "isotope": "93Nb", "quadrupole_coupling_size_MHz": 12.9, "highest_NQR_line_MHz": 1.99}, "Pd1": {"Vzz_1e21_V_per_m2": 3.96, "asymmetry": 0.13, "isotope": "105Pd", "quadrupole_coupling_size_MHz": 63.2, "highest_NQR_line_MHz": 18.9}, "Pd2": {"Vzz_1e21_V_per_m2": 5.39, "asymmetry": 0.16, "isotope": "105Pd", "quadrupole_coupling_size_MHz": 86.1, "highest_NQR_line_MHz": 25.7}}}, "structure": {"cell": {"a": 9.378, "b": 2.842, "c": 7.672, "beta": 114.26}, "sites": [["Mg", "2a", 0, 0, 0], ["Nb", "2c", 0, 0, 0.5], ["Pd", "4i", 0.3319, 0, 0.6667], ["Pd", "4i", 0.3373, 0, 0.1669]], "relaxed_in": "r²SCAN", "starting_structure": "a calculated one from the Alexandria database"}, "ground_state": {"method": "r²SCAN", "program": "our DFT code", "energy_above_hull_meV_per_atom": 79, "magnetic_order": "none"}, "notes_on_the_results": {"notes": ["By Löwdin's projections, Nb's d orbitals hold 4.13 electrons, and dxy + dx²−y² − (dxz + dyz)/2 − dz² is +0.17, with z along the axis of Vzz. These counts move charge from anions to cations, so they compare only between sites with like neighbours, and to about 0.03 electron. A positive imbalance makes Vzz more positive, but uneven p orbitals, which aren't counted, often outweigh it.", "The gradient at Pd1 and Pd2 is what is left of large parts that cancel. In our repeats of gradients over 0.3 × 10²¹ V/m² that passed our other checks, our DFT code's and VASP's sizes differed by over a quarter at 3 of 36 sites of Pd and 12 of 55 of Pt.", "At Mg, Pd1 and Pd2, a coarser mesh of k-points may change the gradient by up to a quarter, or by 0.04 × 10²¹ V/m² where it is small.", "Where the asymmetry is near 1, Vzz's sign and axis say little."]}, "run_times": {"this_property": ["Our DFT code, r²SCAN single point with electric field gradients, 2 runs (6 atoms): 8 s (2,100 k-points) and 15 s (4,500 k-points) on 16 vCPUs (AMD EPYC).", "Our DFT code, r²SCAN single point (6 atoms, 972 k-points): 22 s on 4 vCPUs (AMD EPYC).", "Together these used 7.6 vCPU-minutes."]}}